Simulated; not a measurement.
{"formula": "AgW2O2F9", "space_group": "P2/c", "property": "one free layer's structure and bands, and the energy to peel it off the crystal", "method": {"name": "r²SCAN+rVV10, with HSE06 for the gap that is marked so", "program": "dft", "known_error": "In our tests its exfoliation energies lay within the wide scatter of measurements for three crystals and 35% under the one measurement for a fourth, the gaps of 11 monolayers were on average a fifth narrower than tunnelling spectra give on a substrate (which itself narrows them), and the ionisation energies of three dichalcogenides were within 0.15 eV of the usual values on a substrate, so that with the narrow gaps their affinities came out 0.4 to 0.6 eV too large, while wide-gap BN's ionisation energy was 1.5 eV too small. Those tests were all without HSE06."}, "notes": ["X lies along the layer's a, and Y along its b.", "The layer's other figures leave out spin–orbit coupling.", "The shortest contact between the crystal's layers is O–O.", "The layer was relaxed with about 14 Å of vacuum between its images, keeping its symmetry, and wasn't tested for distortions or unstable vibrations. Its cell is converged to about 0.3% by its stress, with any steps made between relaxations in fixed cells.", "The space group and the ground state are the bulk crystal's, as are the sizes of the errors in the later notes, though their warnings about the method hold for the layer too.", "The remaining notes are on the crystal's structure and ground state.", "r²SCAN+rVV10 puts Cu's and Ag's filled d levels too high, so such a compound's gap is typically 1 to 2 eV too narrow, and can close.", "With spin–orbit coupling a gap in r²SCAN+rVV10 is usually too narrow, so it needn't be nearer the real one than the gap without."], "caution": "Some of these results are doubtful; see the notes after them.", "structure": {"free_layer": {"layer_group_in_its_standard_setting": "p211", "cell": {"a": 4.863, "b": 5.168, "gamma": 90.0}, "columns": ["element", "x", "y", "height_Å"], "atoms": [["Ag", 0.144, 0.0, 0.0], ["W", 0.5709, 0.4582, -2.018], ["W", 0.5709, 0.5418, 2.018], ["O", 0.6902, 0.4243, -3.582], ["O", 0.6902, 0.5757, 3.582], ["F", 0.3768, 0.7664, -2.194], ["F", 0.2411, 0.2735, -2.157], ["F", 0.8625, 0.641, -1.25], ["F", 0.7156, 0.1575, -1.219], ["F", 0.4068, 0.5, 0.0], ["F", 0.7156, 0.8425, 1.219], ["F", 0.8625, 0.359, 1.25], ["F", 0.2411, 0.7265, 2.157], ["F", 0.3768, 0.2336, 2.194]], "relaxed_in": "r²SCAN+rVV10"}, "bulk_crystal": {"cell": {"a": 5.22, "b": 4.872, "c": 14.973, "beta": 104.08}, "sites": [["Ag", "2e", 0, 0.1601, 0.25], ["W", "4g", 0.3609, 0.2738, 0.6124], ["O", "4g", 0.2519, 0.3981, 0.5053], ["F", "2f", 0.5, 0.8959, 0.25], ["F", "4g", 0.1012, 0.4122, 0.6682], ["F", "4g", 0.1712, 0.0558, 0.1006], ["F", "4g", 0.3427, 0.0812, 0.9012], ["F", "4g", 0.4228, 0.4362, 0.3334]], "relaxed_in": "r²SCAN+rVV10", "starting_structure": "a guess, made by putting other elements into another crystal's structure, and relaxing or resizing it with learned potentials"}}, "values": {"exfoliation_energy_meV_per_Å2": 19.2, "exfoliation_energy_meV_per_atom": 35, "layer_band_gap_eV": 3.24, "layer_gap_is_direct": null, "layer_least_direct_gap_eV": 3.25, "layer_least_direct_gap_at": "S", "layer_band_gap_hse06_eV": 4.79, "layer_band_gap_with_spin_orbit_eV": 3.04, "layer_ionisation_energy_eV": 8.67, "layer_electron_affinity_eV": 5.43, "layer_magnetic_order": "none", "layer_thickness_between_outermost_nuclei_Å": 7.16, "layer_strain_when_freed_percent": {"least": -1.0, "greatest": -0.2}, "layer_spacing_in_the_crystal_Å": 7.26, "shortest_contact_between_layers_Å": 2.78}, "ground_state": {"method": "r²SCAN+rVV10", "program": "dft", "energy_above_hull_meV_per_atom": 0, "magnetic_order": "none"}, "notes_on_the_results": {"notes": ["The layer's gap comes out indirect, with its valence top at S and its conduction bottom at X, but by under 0.1 eV, too little for the method to settle.", "In HSE06, by the DFT code, at the same positions and without spin–orbit coupling, the layer's gap is 4.79 eV, direct or nearly so. The crystal's gap in HSE06 is 4.80 eV.", "In the DFT code's r²SCAN+rVV10, the layer's gap is 3.04 eV with spin–orbit coupling and 3.24 eV without."]}, "run_times": {"this_property": ["r²SCAN+rVV10 single point, 3 runs (28 atoms, 50 k-points): 10 to 13 s each on 16 vCPUs (AMD EPYC), summing to 33 s.", "r²SCAN+rVV10 single point, 3 runs (14 atoms, cell with vacuum): from 17 s to 21 s (both of those: 25 k-points) on 4 vCPUs (AMD EPYC), summing to 56 s.", "r²SCAN+rVV10 relaxation in a fixed cell, 4 runs (14 atoms, 25 k-points, cell with vacuum): from 10 s to 14 s (both of those: 6 steps) on 16 vCPUs (AMD EPYC), summing to 49 s.", "r²SCAN+rVV10 single point with band energies, 4 runs (14 atoms, cell with vacuum): from 13 s (24 k-points, bands at 40 k-points) to 17 s (25 k-points, bands at 63 k-points) on 16 vCPUs (AMD EPYC), summing to 60 s.", "r²SCAN+rVV10 single point with band energies, 2 runs (14 atoms, bands at 10 k-points, cell with vacuum): 24 s (25 k-points) and 24 s (24 k-points) on 4 vCPUs (AMD EPYC).", "HSE06 single point with band energies, 2 runs: 15 s (28 atoms, 18 k-points, bands at 5 k-points) and 18 s (14 atoms, 12 k-points, bands at 3 k-points, cell with vacuum) on 16 vCPUs (AMD EPYC).", "r²SCAN+rVV10+SOC single point with band energies, 2 runs (14 atoms, 18 k-points, cell with vacuum): 19 s (with a search for the band edges over many further k-points) and 22 s (bands at 12 k-points) on 16 vCPUs (AMD EPYC).", "Together these used 65 vCPU-minutes."]}}